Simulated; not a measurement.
{"title": "Selective deposition: binding and first reactions of MoCl₅ [molybdenum pentachloride] on TiN(111), with a full layer of F in the places of the next N", "notation": "A star marks what is bound to the surface.", "series": [{"series": "Selective deposition: MoCl₅ [molybdenum pentachloride] on each surface", "what_changes": "the surface"}, {"series": "Selective deposition: each precursor on TiN(111), with a full layer of F in the places of the next N", "what_changes": "the precursor"}], "method": {"slab": "The slab was cut from the bulk crystal, with 7 atomic layers, of which 4 are Ti. The lowest 3 are held at the bulk's places. A held layer of O covers its back. For this record DFT relaxed all but the 48 held atoms of the slab's 108 (Ti₄₈N₃₆O₁₂F₁₂), in a periodic cell of 10.35 by 10.35 Å at 120° (0.93 nm²) that is 27.5 Å high.", "dft": "Plane-wave PAW DFT, with a cutoff of 570 eV (around which the plane waves fade out), a 3×3 mesh of k-points shifted from Γ by 0.5 and 0.5 of a step, Gaussian smearing of 0.2 eV and a dipole correction. Each gas is one molecule in a box, at the same cutoff. Structures were converged on r²SCAN+rVV10's own forces, to 0.03 eV/Å unless a doubt says otherwise, by our optimiser, in which a learned potential only chooses the next point. Each energy is then a single point with a search for lower electronic states, magnetic ones included. The values in optB88-vdW, rev-vdW-DF2 and RPBE are such single points on r²SCAN+rVV10's structures, and not those methods' own minima or saddles. RPBE has no dispersion term, so can put a state that dispersion binds, as it does a large adsorbed molecule, far too high.", "search_for_poses": "Poses of the whole molecule were proposed by the learned potential PET-MAD-S 1.6.0 and another learned potential, from 208 starts and by brief heating. DFT relaxed 6 of the lowest. The bound state is the lowest that stayed whole, of those and of the reactions' own starts, and a lower one may exist.", "search_for_reactions": "The sorts of reaction were chosen by rule, from the molecule's groups and the face's sites. Each was searched with the potential PET-MAD (PET-MAD-S 1.6, learned from r²SCAN without spin), with D3(BJ) added, from many docked starts at a few sites of each kind and from the lowest poses, by climbing from half-made bonds and by driving them. DFT followed the likeliest paths of the likeliest sorts, going by their tops and by how firmly their products are held. A product is its own path's, where one was joined, and a lower one may lie at another site. No barrier was searched for between the gas, the bound state and a path's own start. A lower path, or another reaction altogether, may exist.", "warnings": "The optimiser's points go through the program's interface for dynamics, which can warn of a trajectory's energy whenever the search jumps to an unrelated structure. A real change of electronic state at a given structure shows against its single point, and is then listed as a doubt.", "states": "All of these are r²SCAN+rVV10's, unless a key names another method. An atom's number is its place in the cell, and a bonded neighbour is any atom within about 1.3 times the sum of the covalent radii, which at a saddle can be a mere contact. An imaginary wavenumber is from DFT's curvature along a direction that the optimiser's model gave, so its size is a lower limit. Atoms' moments are Hirshfeld's. Where a molecule has no bound empty level, its LUMO is a state of its box. The dipole is the whole cell's, and is positive where its positive end is on top. Positions are those of the molecule and the atoms that hold it, with the vacuum along +z."}, "known_errors": ["This method's transition states missed our check against measurements: r²SCAN+rVV10 put 18 of 19, mostly of small molecules on silicon and metals, lower against the gas than experiments do, and was off by 0.38 eV on average (76% of their mean size, or 3.7 decades in a rate at 250 °C), and rev-vdW-DF2 by 0.30 eV (59%). A second check judged r²SCAN+rVV10's mean errors by pass marks that we fixed beforehand. Its measurements are mostly of small molecules, and its desorptions mostly of weakly bound ones, near 200 K. The 55 free-energy barriers to desorption from metals were 22% off, mostly too high, which passes, but is no better than guessing one value for all (rev-vdW-DF2 was 30% off, mostly too low, and misses). Without Au and Ag r²SCAN+rVV10's error is 32%, which would miss. The 31 on bare oxides and graphite were 18% off, which passes (rev-vdW-DF2 was 29% off, and misses). The 20 prefactors of desorption were 1.5 decades off, mostly too high, which only just passes, but is no better than guessing one value for all. The 16 free-energy barriers to a first reaction on metals were 26% off, mostly too low, which misses (rev-vdW-DF2 was 26% off, mostly too low, and misses). The 14 free-energy barriers to a layer's decomposition on metals were 51% off, mostly too high, which misses, and is no better than guessing one value for all (rev-vdW-DF2 was 50% off, and misses). The worst was four times too high, in a perfect layer that left its fragments no free site, and 3 more layers gave no value. The 10 chances that a precursor reacts at a collision were 4.2 decades off, too high in 8, which misses, and is no better than guessing one value for all (rev-vdW-DF2 was 4.0 decades off, too high in 8, and misses). About half of those references are our estimates from the dose that saturates a face, whereas the calculation is for its best site. The 12 chances that H₂ or CH₄ reacts at a collision with a metal were 1.6 decades off, too high in 12, which passes (rev-vdW-DF2 was 1.0 decades off, too high in 10, and passes). The 43 full layers' densities were 27% off, which misses. On metals the outcome was right for 42 of 43 molecules that react on heating, and 18 of 27 that leave whole, which misses. Another 5 of its slowest cases hadn't ended. No rate was checked for a precursor of Mo, Ru or Hf, on a native oxide, or for any precursor on a layer.", "In r²SCAN+rVV10, 39 bound states moved by 0.02 eV on average (1% of the binding), and by 0.2 eV at most. The tops of 34 fastest reactions moved by 0.11 eV (11% of the barrier): four were lower by 0.1 to 0.5 eV, and three were higher, the worst by 0.8 and 1.2 eV. Once a slower reaction's top fell by 0.5 eV, which made it the fastest. Both searches share their potentials and their rules for sites, so they can miss the same path.", "Outside the rates, energies are electronic ones, extrapolated to no smearing, with no zero-point, thermal or entropy terms and no spin–orbit coupling. They hold for this slab and coverage, and the slab's size wasn't varied for this case.", "The face is one ideal slab, without steps, defects or impurities other than any that its description names, and it carries one such molecule in each cell.", "These are calculated steps on ideal slabs, and no forecast of whether or where a film grows, even where the methods agree. A rule that we built on such steps called 22 of 50 published cases of selective deposition rightly (44%), where always saying “no selectivity” gets 25."], "doubts": ["The full, ordered layer is an idealised ending."], "binding": {"value": {"quantity": "adsorption energy, which is negative where it binds. With its sign turned it's the barrier to desorption, if none lies in the way of adsorption", "eV": {"r²SCAN+rVV10": -0.86, "optB88-vdW": -0.76, "rev-vdW-DF2": -0.56, "RPBE": 0.14}, "agreement": "The slab's 3 methods with dispersion agree on the sign, and span 0.30 eV, or 35% of r²SCAN+rVV10's value. RPBE, without dispersion, has the opposite sign to r²SCAN+rVV10."}, "relaxed_poses_above_the_lowest_in_r²SCAN+rVV10_eV": "0.00, 0.00, 0.01, 0.01, 0.01, 0.04. These are the relaxations' own energies, before any search for a lower magnetic state.", "held_by": "no bond or hydrogen bond, going by distances", "shortest_distances_Å": {"its Cl to the face's F": 3.06}, "states": {"the surface alone": {"bonded_neighbours_Å": {"F87": "Ti78 2.13, Ti74 2.13, Ti75 2.13", "F89": "Ti80 2.13, Ti77 2.13, Ti79 2.13"}, "bader_charges_e": {"F87": -0.79, "F89": -0.79}, "work_function_eV": 4.31, "dipole_e_Å": 0.85}, "the free molecule": {"bonded_neighbours_Å": {"Mo109": "Cl114 2.22, Cl113 2.24, Cl110 2.24, Cl112 2.31, Cl111 2.31", "Cl110": "Mo109 2.24", "Cl113": "Mo109 2.24"}, "bader_charges_e": {"Mo109": 2.08, "Cl110": -0.39, "Cl113": -0.39}, "moments_muB": {"molecule": 1.0, "Mo109": 0.79}, "homo_lumo_gap_eV": {"r²SCAN+rVV10": 0.49}}, "the bound molecule": {"bonded_neighbours_Å": {"F87": "Ti78 2.10, Ti75 2.11, Ti74 2.13", "F89": "Ti80 2.11, Ti79 2.11, Ti77 2.13", "Mo109": "Cl114 2.22, Cl113 2.26, Cl110 2.26, Cl111 2.32, Cl112 2.37", "Cl110": "Mo109 2.26", "Cl113": "Mo109 2.26"}, "bader_charges_e": {"F87": -0.78, "F89": -0.79, "Mo109": 1.99, "Cl110": -0.47, "Cl113": -0.47, "sum over the atoms from the gas": -0.39}, "moments_muB": {"cell": 1.46, "F87": 0.0, "F89": 0.0, "Mo109": 1.19, "Cl110": 0.04, "Cl113": 0.04}, "work_function_eV": 6.03, "dipole_e_Å": -0.04}}, "vibrations": {"method": "r²SCAN+rVV10, harmonic, with imaginary wavenumbers written as negative", "moving_atoms": "Cl5Mo", "zero_point_energy_less_the_reactants_eV": 0.01, "wavenumbers_per_cm": [439, 407, 370, 352, 295, 172, 167, 160, 157, 141, 85, 83, 47, 45, 27, 26, 15, 8]}, "positions_Å": "Ti74 6.05 10.44 14.17; Ti75 3.43 11.95 14.17; Ti77 8.61 8.97 14.17; Ti78 6.04 13.45 14.16; Ti79 11.22 7.45 14.17; Ti80 11.22 10.46 14.17; F87 5.16 11.97 15.37; F89 10.37 8.96 15.37; Mo109 7.05 9.24 19.10; Cl110 5.55 10.61 18.08; Cl111 8.11 11.11 19.96; Cl112 6.01 7.41 18.02; Cl113 8.99 8.65 18.09; Cl114 6.57 8.42 21.10"}, "reactions": [{"sort": "a swap of its Cl for the face's F", "equation": "F* + MoCl₅ → Cl* + MoFCl₄", "outcome": "All the structures that it had calculated, on any proposed path, were then linked to their near neighbours. The top that is given is the highest structure on the lowest such chain from the whole molecule to a product of this sort, perhaps at another site. That product is the one given on the surface. Any doubts or notes on a saddle or a path are the first search's. The by-product was then taken away and the rest relaxed by DFT, with no saddle for its leaving searched for.", "doubts": ["Its top is the highest structure on the lowest way through all that DFT's search calculated, and may be no true saddle."], "values": [{"quantity": "barrier, from the bound molecule to the approximate top", "eV": {"r²SCAN+rVV10": 0.92, "optB88-vdW": 1.13, "rev-vdW-DF2": 1.21, "RPBE": 1.79}, "agreement": "The slab's 3 methods with dispersion span 0.29 eV, or 32% of r²SCAN+rVV10's value."}, {"quantity": "energy of the approximate top, from the reactants apart", "eV": {"r²SCAN+rVV10": 0.07, "optB88-vdW": 0.37, "rev-vdW-DF2": 0.65, "RPBE": 1.93}, "agreement": "The slab's 3 methods with dispersion agree on the sign, and span 0.58 eV, about a value near zero. RPBE, without dispersion, has the same sign as r²SCAN+rVV10."}, {"quantity": "reaction energy with all the products on the surface, from the reactants apart", "eV": {"r²SCAN+rVV10": -1.29, "optB88-vdW": -0.78, "rev-vdW-DF2": -0.55, "RPBE": 0.68}, "agreement": "The slab's 3 methods with dispersion agree on the sign, and span 0.74 eV, or 57% of r²SCAN+rVV10's value. RPBE, without dispersion, has the opposite sign to r²SCAN+rVV10."}, {"quantity": "reaction energy with the by-product in the gas, from the reactants apart", "eV": {"r²SCAN+rVV10": -0.28, "optB88-vdW": -0.17, "rev-vdW-DF2": -0.18, "RPBE": -0.06}, "agreement": "The slab's 3 methods with dispersion agree on the sign, and span 0.11 eV, or 39% of r²SCAN+rVV10's value. RPBE, without dispersion, has the same sign as r²SCAN+rVV10."}, {"quantity": "desorption energy of the by-product, which includes the surface's relaxation afterwards, with no barrier searched for", "eV": {"r²SCAN+rVV10": 1.01, "optB88-vdW": 0.61, "rev-vdW-DF2": 0.37, "RPBE": -0.74}, "agreement": "The slab's 3 methods with dispersion agree on the sign, and span 0.64 eV, or 63% of r²SCAN+rVV10's value. RPBE, without dispersion, has the opposite sign to r²SCAN+rVV10."}], "states": [{"state": "the approximate top", "lengths_Å": {"Mo109–F86": 2.52, "Cl110–Ti74": 2.62, "Mo109–Cl110": 2.69, "F86–Ti74": 2.5, "F86–Ti77": 2.04, "F86–Ti81": 2.14}, "bonded_neighbours_Å": {"Ti74": "N62 2.13, N61 2.15, N71 2.22, F95 2.17, F87 2.22, F86 2.50, Cl110 2.62", "Ti77": "N61 2.02, N65 2.03, N64 2.05, F86 2.04, F85 2.11, F89 2.13", "Ti81": "N62 2.04, N65 2.06, N69 2.10, F93 2.14, F86 2.14, F90 2.15", "F86": "Ti77 2.04, Ti81 2.14, Ti74 2.50, Mo109 2.52", "Mo109": "Cl114 2.24, Cl113 2.26, Cl112 2.29, Cl111 2.29, Cl110 2.69, F86 2.52", "Cl110": "Ti74 2.62, Mo109 2.69"}, "bader_charges_e": {"Ti74": 1.71, "Ti77": 1.83, "Ti81": 1.78, "F86": -0.8, "Mo109": 1.95, "Cl110": -0.61}, "moments_muB": {"cell": 2.38, "Ti74": 0.69, "Ti77": 0.02, "Ti81": 0.0, "F86": 0.02, "Mo109": 1.42, "Cl110": 0.02}, "work_function_eV": 6.23, "dipole_e_Å": -0.14}, {"state": "the products together on the surface", "bonded_neighbours_Å": {"Ti74": "N62 2.04, N61 2.04, N71 2.10, F95 2.13, F87 2.14, Cl110 2.46", "Ti77": "N61 2.03, N65 2.04, N64 2.12, F89 2.06, F85 2.12, Cl110 2.46", "Ti81": "F93 2.00, F90 2.20, N65 2.05, N62 2.09, N69 2.10, Cl110 2.48", "F86": "Ti80 1.94, Mo109 2.23", "Mo109": "F86 2.23, Cl111 2.25, Cl112 2.26, Cl113 2.26, Cl114 2.26", "Cl110": "Ti77 2.46, Ti74 2.46, Ti81 2.48"}, "bader_charges_e": {"Ti74": 1.73, "Ti77": 1.75, "Ti81": 1.75, "F86": -0.73, "Mo109": 1.95, "Cl110": -0.67}, "moments_muB": {"cell": 1.92, "Ti74": 0.0, "Ti77": 0.0, "Ti81": -0.01, "F86": 0.03, "Mo109": 1.53, "Cl110": 0.0}, "work_function_eV": 6.1, "dipole_e_Å": -0.07}, {"state": "the product without its by-product", "bonded_neighbours_Å": {"Ti74": "N61 2.04, N62 2.04, N71 2.11, F95 2.15, F87 2.15, Cl110 2.47", "Ti77": "N61 2.04, N65 2.04, N64 2.11, F85 2.15, F89 2.15, Cl110 2.47", "Ti81": "N62 2.04, N65 2.04, N69 2.11, F90 2.15, F93 2.15, Cl110 2.47", "Cl110": "Ti81 2.47, Ti74 2.47, Ti77 2.47"}, "bader_charges_e": {"Ti74": 1.7, "Ti77": 1.7, "Ti81": 1.7, "Cl110": -0.69}, "work_function_eV": 4.32, "dipole_e_Å": 0.84}], "positions_Å": {"the approximate top": "N61 1.71 0.03 13.15; N62 1.71 2.97 13.13; N64 4.32 -1.49 13.07; N65 4.32 1.49 13.10; N69 4.30 4.45 13.10; N71 -0.82 1.50 13.15; Ti73 0.88 -1.54 14.16; Ti74 0.95 1.53 14.50; Ti77 3.46 0.00 14.17; Ti81 3.41 2.93 14.25; Ti82 3.44 5.98 14.15; Ti84 6.06 4.51 14.15; F85 2.63 -1.54 15.34; F86 3.15 1.35 15.67; F87 -0.18 3.26 15.30; F89 5.24 -0.05 15.33; F90 2.57 4.55 15.38; F93 5.25 2.99 15.33; F94 5.16 5.95 15.38; F95 -0.09 -0.18 15.35; Mo109 3.24 1.21 18.19; Cl110 0.85 1.76 17.11; Cl111 3.53 3.45 17.82; Cl112 2.44 -0.92 18.04; Cl113 5.45 0.73 18.43; Cl114 2.81 1.43 20.38", "the product without its by-product": "N61 1.72 -0.01 13.08; N62 1.72 2.99 13.08; N64 4.30 -1.48 13.10; N65 4.32 1.49 13.08; N69 4.30 4.47 13.10; N71 -0.85 1.49 13.10; Ti73 0.85 -1.52 14.16; Ti74 0.95 1.49 14.22; Ti77 3.40 0.07 14.22; Ti81 3.40 2.92 14.22; Ti82 3.45 6.00 14.16; Ti84 6.05 4.50 14.16; F85 2.59 -1.54 15.39; F87 -0.04 3.01 15.38; F89 5.21 -0.03 15.38; F90 2.59 4.53 15.39; F93 5.21 3.01 15.39; F94 5.17 5.96 15.42; F95 -0.04 -0.02 15.39; Cl110 2.59 1.49 16.07"}}], "rates": {"about": "Rates are by transition-state theory, from each named method's energies on r²SCAN+rVV10's structures, with a value for each temperature. The spread is the range of the methods' logarithms. rev-vdW-DF2 and optB88-vdW are close kin, so their agreement shows little. Gases are ideal, with their translation, rigid rotation, symmetry number and spin. Calculated vibrations are r²SCAN+rVV10's harmonic ones, of the whole molecule and of the surface's light atoms that it engages. A small imaginary one counts as real, and any under 50 cm⁻¹ is raised to that. Estimated vibrations come from a rule of ours, which turns a gas's rigid motions into soft vibrations and is fitted to calculated ones, so their prefactors are only typical ones. On 919 calculated states, most of them outside that fit, it misses the free energy's thermal part by 12% on average (about 13-fold in a rate at 280 °C), and by far more with bulky ligands, so it's shifted to match a like calculated state where there is one. Every site is taken to cover 0.2 nm², to match the calculated one, to ignore its neighbours and to trap each molecule that strikes it while it's empty. Desorption follows from that by detailed balance. “At once” marks a constant over kT/h, about 10¹³ s⁻¹, where this theory fails and no spread is given. A reaction's rate is how fast an unreacted site is converted for good, if that were its only reaction. A product can fall back until its by-product leaves, or until a further step uses it up, which is assumed to take a second. Only the time that a site spends unreacted is counted, so a rate can exceed that step's. The rate includes the wait for a molecule, so it can't exceed the collisions, and methods that all reach that limit may still differ on the barrier. Tunnelling, other conformers and a weakly bound molecule's free gliding are left out, so the spread isn't the whole error. These are single steps on an ideal face, and not rates of growth.", "celsius": [150, 250, 350, 450], "gas_pressure_Pa": 10, "log10_collisions_with_a_site_per_second": [4.2, 4.1, 4.1, 4.1], "the_whole_molecule": {"vibrations": "calculated", "entropy_of_adsorption_J_per_mol_K_at_250_C_and_1_bar": -173, "desorption": {"log10_prefactor_per_second_at_250_C": 17.0, "arrhenius_activation_energy_eV_at_250_C": {"r²SCAN+rVV10": 0.74, "rev-vdW-DF2": 0.45, "optB88-vdW": 0.65}, "log10_rate_constant_per_second": {"r²SCAN+rVV10": [8.1, 9.8, 10.9, 11.7], "rev-vdW-DF2": [11.6, 12.6, "at once", "at once"], "optB88-vdW": [9.2, 10.7, 11.7, 12.4], "spread": [3.5, 2.8, null, null]}}, "log10_share_of_sites_taken_if_it_did_not_react": {"r²SCAN+rVV10": [-3.9, -5.6, -6.8, -7.6], "rev-vdW-DF2": [-7.4, -8.5, -9.2, -9.7], "optB88-vdW": [-5.0, -6.6, -7.6, -8.3], "spread": [3.5, 2.9, 2.4, 2.1]}}, "reactions": [{"equation": "F* + MoCl₅ → Cl* + MoFCl₄", "note": "An approximate top stands in for its transition state, so its rate is rough.", "vibrations": "calculated and estimated", "over_its_transition_state_from_the_bound_molecule": {"log10_prefactor_per_second_at_250_C": 11.8, "arrhenius_activation_energy_eV_at_250_C": {"r²SCAN+rVV10": 0.92, "rev-vdW-DF2": 1.21, "optB88-vdW": 1.13}, "log10_rate_constant_per_second": {"r²SCAN+rVV10": [0.8, 2.9, 4.3, 5.4], "rev-vdW-DF2": [-2.6, 0.1, 2.0, 3.4], "optB88-vdW": [-1.7, 0.9, 2.7, 3.9], "spread": [3.4, 2.8, 2.3, 2.0]}}, "log10_reverse_rate_constant_per_second": {"r²SCAN+rVV10": [-3.4, -0.3, 1.8, 3.3], "rev-vdW-DF2": [-1.6, 1.2, 3.0, 4.3], "optB88-vdW": [-1.0, 1.6, 3.4, 4.7], "spread": [2.4, 1.9, 1.6, 1.4]}, "desorption_of_its_by_product": {"log10_prefactor_per_second_at_250_C": 17.7, "arrhenius_activation_energy_eV_at_250_C": {"r²SCAN+rVV10": 0.9, "optB88-vdW": 0.51}, "log10_rate_constant_per_second": {"r²SCAN+rVV10": [7.0, 9.1, 10.4, 11.4], "rev-vdW-DF2": ["at once", "at once", "at once", "at once"], "optB88-vdW": [11.7, 12.8, "at once", "at once"]}}, "log10_chance_that_a_colliding_molecule_reacts_before_it_leaves": {"r²SCAN+rVV10": [-7.3, -6.9, -6.6, -6.4], "rev-vdW-DF2": [-14.2, -12.5, -11.3, -10.4], "optB88-vdW": [-10.9, -9.8, -9.1, -8.5], "spread": [6.9, 5.6, 4.7, 4.0]}, "log10_rate_per_site_per_second": {"r²SCAN+rVV10": [-3.1, -2.7, -2.5, -2.3], "rev-vdW-DF2": [-10.0, -8.4, -7.2, -6.3], "optB88-vdW": [-6.7, -5.7, -4.9, -4.4], "spread": [6.9, 5.7, 4.7, 4.0]}}]}, "run_times": ["placing of the adsorbate's starts, by geometry alone: 2 s on 4 vCPUs (Intel Xeon).", "relaxations with a learned potential, and not DFT, 2 runs (114 atoms): 2 to 22 s each on one shared H100.", "anneals by molecular dynamics, and relaxations with a learned potential, and not DFT, 2 runs (108 to 114 atoms): 34 to 65 s each on one shared H100.", "search for poses with the learned potential PET-MAD-S 1.6.0 and D3 (114 atoms): 840 s on 16 vCPUs (AMD EPYC).", "r²SCAN+rVV10 relaxation, with the learned potential PET-MAD choosing the steps, 6 runs (108 atoms): 142 to 350 s each on 16 vCPUs (AMD EPYC, Intel Xeon).", "r²SCAN+rVV10 single point, with a search for lower electronic states, 6 runs (108 atoms): 603 to 2,283 s each on 16 vCPUs (AMD EPYC, Intel Xeon).", "r²SCAN+rVV10 relaxation of a molecule in the DFT code, with the learned potential PET-MAD choosing the steps, 3 runs (6 atoms): 93 to 137 s each on 8 vCPUs (AMD EPYC).", "r²SCAN+rVV10 single point of a molecule in the DFT code, with a search for lower electronic states, 3 runs (6 atoms): 64 to 97 s each on 8 vCPUs (AMD EPYC, Intel Xeon).", "r²SCAN+rVV10 relaxation, with the learned potential PET-MAD choosing the steps, 7 runs (114 atoms): 386 to 3,890 s each on 32 vCPUs (AMD EPYC, Intel Xeon).", "r²SCAN+rVV10 single point, with a search for lower electronic states, 5 runs (114 atoms): 295 to 1,247 s each on 32 vCPUs (AMD EPYC, Intel Xeon).", "search for the step's paths with the learned potential PET-MAD and D3(BJ) (114 atoms): 1,922 s on 16 vCPUs (AMD EPYC).", "r²SCAN+rVV10 search for saddles and their ends in the DFT code, with the learned potential PET-MAD choosing the steps (114 atoms): 54,487 s on 32 vCPUs (Intel Xeon).", "search for the lowest product with the learned potential PET-MAD and D3(BJ) (114 atoms): 182 s on 16 vCPUs (AMD EPYC).", "r²SCAN+rVV10 search near a path's top in the DFT code, with the learned potential PET-MAD choosing the steps, 2 runs (114 atoms): 1,306 to 1,854 s each on 32 vCPUs (AMD EPYC).", "rev-vdW-DF2 single point, with a search for lower electronic states, 4 runs (114 atoms): 228 to 616 s each on 32 vCPUs (AMD EPYC, Intel Xeon).", "optB88-vdW single point, with a search for lower electronic states, 4 runs (114 atoms): 300 to 430 s each on 32 vCPUs (AMD EPYC, Intel Xeon).", "RPBE single point, with a search for lower electronic states, 4 runs (114 atoms): 208 to 339 s each on 32 vCPUs (AMD EPYC, Intel Xeon).", "rev-vdW-DF2 single point of a molecule in the DFT code, with a search for lower electronic states, 3 runs (6 atoms): 44 to 153 s each on 8 vCPUs (AMD EPYC, Intel Xeon).", "optB88-vdW single point of a molecule in the DFT code, with a search for lower electronic states, 3 runs (6 atoms): 38 to 157 s each on 8 vCPUs (AMD EPYC, Intel Xeon).", "RPBE single point of a molecule in the DFT code, with a search for lower electronic states, 3 runs (6 atoms): 18 to 104 s each on 8 vCPUs (AMD EPYC, Intel Xeon).", "rev-vdW-DF2 single point, with a search for lower electronic states, 3 runs (108 atoms): 343 to 768 s each on 16 vCPUs (AMD EPYC, Intel Xeon).", "optB88-vdW single point, with a search for lower electronic states, 3 runs (108 atoms): 282 to 608 s each on 16 vCPUs (AMD EPYC, Intel Xeon).", "RPBE single point, with a search for lower electronic states, 3 runs (108 atoms): 273 to 1,418 s each on 16 vCPUs (AMD EPYC, Intel Xeon).", "r²SCAN+rVV10 force constants by finite differences in the DFT code, 3 runs (114 atoms): 2,002 to 4,319 s each on 32 vCPUs (AMD EPYC).", "r²SCAN+rVV10 force constants by finite differences in the DFT code, 3 runs (6 atoms): 355 to 1,132 s each on 8 vCPUs (AMD EPYC, Intel Xeon).", "r²SCAN+rVV10 force constants by finite differences in the DFT code, 5 runs (108 atoms): 257 to 665 s each on 16 vCPUs (AMD EPYC, Intel Xeon)."]}